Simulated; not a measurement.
{"formula": "ScTi2W", "space_group": "P4/mmm", "property": "magnetic ground state among collinear orders", "method": {"name": "r²SCAN", "program": "dft", "known_error": "On metals with no moment on V to Ni or in an f shell in our tests, it told rightly whether a magnet has a net moment or is an antiferromagnet in 4 of 7, gave moments to 7 of 18 that have no magnetic order, and made weak magnets' moments several times too large. Its competing phases and elements may have used any of our builds. Put on one zero, their energies agreed within 0.13 meV per atom in nine of ten, but about one magnetic run in fifty ended in another state."}, "notes": ["The moments are spins alone, and a site's is that within a sphere whose radius is about 0.4 of its atom's shortest bond.", "The values with spin–orbit coupling rest on a further run, with no atom moved and the spins started along c. All the others leave it out.", "The polarisation is averaged over about 0.1 eV.", "r²SCAN can give a metal moments that are too large, or that the real one lacks, and can choose the wrong order."], "caution": "Some of these results are doubtful; see the notes after them.", "values": {"magnetic_order": "ferromagnetic", "kind_of_order_is_decided_in_this_method": false, "net_moment_μB_per_formula_unit": 1.56, "magnetisation_T": 0.24, "site_moments_μB": {"Sc": 0.48, "Ti": 0.36, "W": -0.18}, "spin_polarisation_at_fermi_level_percent": 40, "with_spin_orbit": {"sizes_of_spin_moments_μB": {"Sc": 0.48, "Ti": 0.36, "W": 0.18}, "net_spin_moment_μB_per_formula_unit": 1.58}, "without_it_on_the_same_k_points": {"sizes_of_spin_moments_μB": {"Sc": 0.48, "Ti": 0.36, "W": 0.18}, "net_spin_moment_μB_per_formula_unit": 1.56}, "list_of_orders": [{"order": "parallel spins", "energy_meV_per_magnetic_atom": 0}, {"order": "spins opposed in all of the Ti–Ti pairs at 2.83 Å and none at 4.10 Å (no moment on W)", "energy_meV_per_magnetic_atom": 5.2}, {"order": "spins opposed in all of the Ti–Ti pairs at 2.83 Å and all at 4.10 Å (no moment on Sc and no moment on W)", "energy_meV_per_magnetic_atom": 7.5}]}, "structure": {"cell": {"a": 3.272, "c": 6.932}, "sites": [["Sc", "1a", 0, 0, 0], ["Ti", "2h", 0.5, 0.5, 0.2957], ["W", "1b", 0, 0, 0.5]], "relaxed_in": "r²SCAN", "starting_structure": "a calculated one from the Alexandria database"}, "ground_state": {"method": "r²SCAN", "program": "dft", "energy_above_hull_meV_per_atom": 114}, "notes_on_the_results": {"notes": ["By their coarse meshes of k-points, the list's energies can be several meV off.", "The magnetic order is undecided, since the lowest states are too close to rank with confidence. One of them has opposed spins and no net moment, and the values are for another.", "This is the lowest state found from 22 collinear starts. The list's distances and energies, per Sc or Ti atom, are from rougher runs with fewer k-points, on the structure relaxed from parallel spins. With the two compared states relaxed and with the full k-points, the best other state lies 3.9 meV per Sc or Ti atom higher. The list leaves out further states, from +13.5 up."]}}